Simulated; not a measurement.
{"formula": "Cd4BeSe5", "space_group": "I-4", "property": "point defect", "of": {"defect": "In on Cd's site"}, "method": {"name": "HSE06 supercell at one k-point, with the atoms held where r²SCAN+rVV10 left them after a search in PBEsol, and corrected for its size", "program": "VASP 6.6.1, with our DFT code for the band gap and the permittivities, and pydefect 0.10.1 for the correction"}, "notes": ["Charges from +1 to −1 were calculated, in a supercell of 50 atoms whose images lie 11.0 Å apart. There, at one mean-value k-point, away from Γ, VASP relaxed eleven defect structures with PBEsol, and then, with r²SCAN+rVV10, the best at each charge that the defect held. A relaxation stops, often at its first step in the second functional, once it is predicted to gain under 4 meV more in the first or 8 meV in the second, and that gain is counted. One that runs out of steps may have up to 50 meV left. The size correction (after Kumagai and Oba) uses a static permittivity of 9.7 to 9.8 by axis.", "Only the nearest neighbours are listed, so longer bonds may be left out.", "A shallow level's depth isn't the hybrid's own, since the model takes its mass and permittivity from the study in r²SCAN.", "The remaining notes are on the crystal's structure and ground state.", "The gap in r²SCAN+rVV10 is typically 20 to 30% too narrow, by our tests."], "values": {"host_band_gap_eV": 1.97, "stable_charges": [1, 0], "transition_levels": [{"charges": "+1/0", "above_valence_band_eV": 1.95, "below_conduction_band_eV": 0.02, "kind": "shallow donor"}]}, "structure": {"cell": {"a": 9.291, "c": 5.929}, "sites": [["Cd", "8g", 0.1036, 0.2903, 0.4995], ["Be", "2a", 0, 0, 0], ["Se", "2c", 0, 0.5, 0.25], ["Se", "8g", 0.085, 0.8198, 0.7844]], "relaxed_in": "r²SCAN+rVV10", "starting_structure": "a calculated one, made by putting other elements into a structure from the Materials Project or the Crystallography Open Database and relaxing it with the learned potential PET-OMat"}, "ground_state": {"method": "r²SCAN+rVV10", "program": "our DFT code", "energy_above_hull_meV_per_atom": 15, "magnetic_order": "none"}, "notes_on_the_results": {"notes": ["VASP then ran HSE06 on two of the defect's structures and on the perfect cell, with the atoms held. Those are the states that were stable in r²SCAN or might become so, and the hybrid hasn't tested any other charge. The valence-band top is the perfect cell's highest level, moved by r²SCAN's step from its k-point to the true top, and the gap of 2.0 eV is HSE06's by our DFT code.", "As the Fermi level rises through the gap, the defect's charge goes from +1 to 0. (+1/0) is shallow: no deeper state of its electron was found, and a hydrogen-like model with a calculated band mass of 0.14 free-electron masses binds it by roughly 0.02 eV. No negative state was found to be stable in the gap.", "Counting from the valence-band top, the study from r²SCAN+rVV10's energies, in the same gap, has (+1/0) shallow, about 0.02 eV from the conduction-band bottom by a hydrogen-like model.", "At a charge of +1, it has 4 Se at 2.57 to 2.60 Å, where Cd had 4 Se at 2.64 Å."], "on_the_method": {"known_error": "Twenty donors' levels were 0.13 eV from measured ones on average, but the eight deeper than 0.1 eV were 0.3 off and the worst 1.2."}}, "run_times": {"this_property": ["Our DFT code, r²SCAN single point, 2 runs (10 atoms): 8 s (32 k-points) and 23 s (160 k-points) on 4 vCPUs (AMD EPYC).", "Our DFT code, r²SCAN single point with band energies, 2 runs (10 atoms, 32 k-points): 9 s (bands at 3 k-points) and 19 s (bands at 42 k-points) on 4 vCPUs (AMD EPYC).", "Our DFT code, HSE06 single point (10 atoms, 45 k-points): 55 s on 16 vCPUs (AMD EPYC).", "Our DFT code, r²SCAN single point with band energies (10 atoms, 5×5×5 k-mesh, bands at 4 k-points): 18 s on 4 vCPUs (AMD EPYC).", "Our DFT code, r²SCAN DFPT Γ-point phonons, permittivity and Born charges with their ground state (10 atoms, 81 k-points, 192-point k-mesh for the density and further k-points of its own for the field's response): 1.8 min on 16 vCPUs (AMD EPYC).", "pydefect, finite-size charge corrections, 17 runs: 2 to 4 s each on 4 vCPUs (AMD EPYC), summing to 49 s.", "Its runs, timed or not, include those on the perfect crystal, and the semilocal search for the defect's structures."]}}